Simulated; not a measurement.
{"fragment": "SiH3SiHSiH3", "formula": "Si3H7", "covered_by": "Si*, 18 in the cell, or 14.5 a nm²", "face": "tetragonal WSi₂(112)", "about": "Part of a network of reactions for the thermal atomic layer deposition of WSi2 on itself. The slab was cut from the crystal at rev-vdW-DF2's lattice (a = 3.226, c = 7.858 Å), and is 8.4 Å thick, with its lowest 57% of atoms held and Si outermost. In rev-vdW-DF2 it had the lowest surface energy of 19 endings of 9 low-index faces that aren't polar, each in its smallest cell, at chemical potentials midway between those of the film's equilibria with its two neighbouring solids. In rev-vdW-DF2's tests of this slab with Cl, CO and an adatom, a finer k-mesh than the energies' moved an energy of adsorption by up to 0.005 eV (0.3%), a wider cell (where the site was the same) by 0.04 eV (2.4%), and more held layers by 0.09 eV (5.5%), where the percentages are of those energies' mean size. Its outer atoms shift off their symmetric places, in patterns that lie within 0.02 eV a cell of one another. The film is taken to be this form of the crystal, though it may grow in another, or be amorphous.", "method": "Plane-wave PAW DFT in our DFT code. rev-vdW-DF2 made the structures and vibrations, from starts that learned potentials proposed, and r²SCAN+rVV10, optB88-vdW and RPBE are single points on those structures. optB88-vdW is close kin to rev-vdW-DF2, so their agreement shows little. RPBE has no dispersion, so it binds large fragments too weakly, to the slab and to each other. A star marks what is adsorbed. Energies are electronic, with no zero-point energy unless they say so. PET-MAD ran with D3 dispersion. The slab is W24Si60, with its lowest 48 atoms held, in a cell of 1.24 nm² by 30 Å, with a dipole correction. Its k-mesh is 2×2 shifted for structures and 3×3 for energies, which are extrapolated from a Gaussian smearing of 0.2 eV. Each energy had a search for lower electronic states. rev-vdW-DF2's also tested for a magnet, and the other methods have spin only where it found one. In a bond or a structure the slab's atoms are marked (s) and the layer's (l), and z is from the slab's highest atom under the layer alone. Atoms count as bonded within 1.22 times the sum of their covalent radii plus 0.1 Å, and hollows of different stacking aren't told apart. Wavenumbers are with the slab held still, so by the reduced mass the stretch of a bond to one of its atoms is too low, by up to about half where that atom is much the lighter. The layer is held still too, so the stretch of a heavy atom's bond to one of its light atoms can be several times too low. The layer serves as the surface. Its atoms stay near their places in the lowest arrangement found in which all touch the slab, and none of the slab's moves by over about 1.8 Å. Each energy is taken against that layer alone. Whatever the equation names is added to the whole layer. Whether such a layer would form, or last at a process's temperature, isn't tested here.", "the_layer_alone_in_rev-vdW-DF2": {"copies_by_their_bonds": {"Si to 1 Si": 7, "Si to 2 Si and 1 W": 6, "Si to 2 Si": 2, "Si to 1 Si and 1 W": 1, "Si to 3 Si and 1 W": 1, "Si to 3 Si": 1}, "contacts_of_bonding_length_between_copies": {"Si–Si": 27}, "it_rebuilds_the_face": "It moves atoms of the slab by up to about 1.4 Å."}, "known_errors": ["Against 9 binding energies of H, O and small molecules on Ru, Rh and Ir, derived from measurements, the mean absolute error was 0.33 eV (29% of the mean size) in rev-vdW-DF2, 0.49 (43%) in r²SCAN+rVV10, 0.33 (29%) in optB88-vdW and 0.29 (25%) in RPBE. In rev-vdW-DF2, all of them were too strong. RPBE's error is mostly that of NH₃ and two alkanes, which it binds too weakly or not at all. In rev-vdW-DF2, 7 differences between them of over 0.2 eV (0.61 on average) were 25% off, and 100% had the right sign. So rev-vdW-DF2 missed our pass mark (0.2 eV and 25%, with differences under 50% off and 85% right in sign). Trends between faces are barely tested. No measured case had a halogen, a precursor or a large ligand, or was on Mo or a compound.", "That check is of clean faces. Among spectators only two values were checked, water's binding among O on Ru and CO's barrier to burning among O on Rh (with 0.44 of a layer, against the measured 0.5), and the mean absolute error was 0.18 eV (20% of the mean size) in rev-vdW-DF2, 0.33 (37%) in r²SCAN+rVV10, 0.18 (21%) in optB88-vdW and 0.27 (30%) in RPBE. These are too few for a pass.", "A lower arrangement may exist. A fragment that is no step's reactant has seldom had such a start.", "Of 161 random states and tops on covered faces, a search twice as long from another seed found one lower by over 0.1 eV for 29 (18%), by 1.12 eV at most, and only a higher one for 25. It found one for 1 of the 2 that had none.", "In 14 random cases with no spin in the narrower cells, VASP's r²SCAN+rVV10 gave the saddles' heights over their two ends within 0.008 eV of this program's on average (1.0% of their mean size), and 0.04 eV at worst."], "search": "The learned potential PET-MAD relaxed 112 starts, and then 64 changes to the lowest. Another learned potential relaxed the lowest again, with more starts. DFT relaxed 5 of the proposed structures.", "reaction": "3 SiH4(g) → SiH3SiHSiH3* + 2.5 H2(g)", "its_energy_eV": {"covered": {"rev-vdW-DF2": -1.17, "r²SCAN+rVV10": -1.24, "optB88-vdW": -1.21, "RPBE": -0.22, "range": "1.02 eV, 106% of their mean size (0.07 eV without RPBE)", "signs": "agree"}, "clean": {"rev-vdW-DF2": -1.13, "r²SCAN+rVV10": -1.15, "optB88-vdW": -1.16, "RPBE": -0.31}}, "rise_from_the_clean_face_eV": {"rev-vdW-DF2": -0.04, "r²SCAN+rVV10": -0.09, "optB88-vdW": -0.05, "RPBE": 0.09, "range": "0.18 eV, of values near zero (0.05 eV without RPBE)", "signs": "differ, but only by RPBE's"}, "in_rev-vdW-DF2": {"bonded": "Si to 1 Si", "bonded_on_the_clean_face": "Si to 1 Si", "bonds_to_the_slab_Å": {"Si5–Si(l)": [2.35]}, "own_bonds_Å": {"Si1–H2": 1.5, "Si1–H3": 1.5, "Si1–H4": 1.5, "Si1–Si5": 2.35, "Si5–H6": 1.5, "Si5–Si7": 2.36, "Si7–H8": 1.49, "Si7–H9": 1.5, "Si7–H10": 1.5}, "bader_charge_e": 0.03, "bader_charges_e": {"Si1": 1.96, "Si5": 0.65, "Si7": 1.93}, "work_function_eV": {"the_layer_alone": 4.77, "with_it": 4.58}, "wavenumbers_cm-1": "38 43 56 83 96 114 127 134 254 381 414 432 479 489 535 633 658 824 850 898 906 908 911 2095 2112 2127 2139 2142 2148 2152", "structure_Å": "Si1 0.00 0.00 4.82; H2 -0.46 0.29 6.21; H3 -0.39 1.15 3.93; H4 1.49 -0.12 4.81; Si5 -0.89 -2.03 4.05; H6 -2.39 -2.02 4.05; Si7 -0.17 -3.82 5.40; H8 -0.84 -3.80 6.74; H9 -0.49 -5.12 4.72; H10 1.31 -3.74 5.60; Si(l) -0.09 -2.69 1.94"}, "doubts": ["Some of these results are doubtful; see the notes after them."], "notes_on_the_results": {"doubts": ["In rev-vdW-DF2 1 of 5 starts of SiH3SiHSiH3* didn't stay as they were. The lowest of those moved an atom of the surface by 1.7 Å, 0.30 eV above the given state."]}, "run_times": ["a search for a fragment's layers with the learned potential PET-MAD (113 atoms): 3,032 s on 16 vCPUs (AMD EPYC).", "anneals by molecular dynamics, and relaxations with a learned potential, and not DFT (102 atoms): 103 s on one shared H100.", "relaxations with a learned potential, and not DFT, 2 runs (102 to 112 atoms): 2 to 17 s each on one shared H100.", "rev-vdW-DF2 relaxation of a slab in our DFT code, 10 runs (102 to 112 atoms): 54 to 449 s each on 16 vCPUs (AMD EPYC, Intel Xeon).", "rev-vdW-DF2 single point on a slab in our DFT code, with a search for lower electronic states, 4 runs (102 to 112 atoms): 35 to 361 s each on 16 vCPUs (AMD EPYC, Intel Xeon).", "a search for a fragment's poses with the learned potential PET-MAD (112 atoms): 657 s on 16 vCPUs (AMD EPYC).", "r²SCAN+rVV10 single point on a slab in our DFT code, with a search for lower electronic states, 2 runs (102 to 112 atoms): 115 to 143 s each on 16 vCPUs (AMD EPYC).", "optB88-vdW single point on a slab in our DFT code, with a search for lower electronic states, 2 runs (102 to 112 atoms): 46 to 178 s each on 16 vCPUs (AMD EPYC, Intel Xeon).", "RPBE single point on a slab in our DFT code, with a search for lower electronic states, 2 runs (102 to 112 atoms): 34 to 83 s each on 16 vCPUs (AMD EPYC, Intel Xeon).", "rev-vdW-DF2 force constants of an adsorbate by finite differences in our DFT code, 2 runs (112 atoms): 421 to 1,172 s each on 16 vCPUs (AMD EPYC, Intel Xeon)."]}